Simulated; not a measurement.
{"formula": "ZnGaAsS", "space_group": "R3m", "property": "infrared spectrum", "method": {"name": "r²SCAN, from the harmonic vibrations at Γ and the Born charges", "program": "dft", "known_error": "In our tests of r²SCAN on 200 measured infrared and Raman lines of 41 crystals, half of the frequencies were within 1.6% and nine in ten within 7%, soft ones worst, but no intensity was compared with a measurement."}, "notes": ["By symmetry, the optical modes are 3A1 + 3E, seen in both Raman and infrared spectra.", "Only a few kinds of bond are examined in naming a mode's motion, so it may also stretch others.", "The lines are at their harmonic, transverse frequencies. Stability away from Γ wasn't calculated. Intensities are areas, averaged over directions and for a mole of the formula as it's written. A relative one has the largest as 100. Brackets give the direction of the field that is absorbed. Only the main shares of the kinetic energy are given.", "The remaining notes are on the crystal's structure and ground state.", "The gap in r²SCAN is typically 20 to 30% too narrow, by our tests."], "values": {"infrared_active_lines": 6, "strongest_line_cm-1": 241, "its_intensity_km_per_mol": 375, "total_intensity_km_per_mol": 1065, "highest_polar_longitudinal_frequency_cm-1": 350, "lines": [{"frequency_cm-1": 68, "symmetry": "E (⊥ c)", "relative_intensity": 0, "raman_active": true, "kinetic_energy": "Zn 47%, Ga 20%, As 20%"}, {"frequency_cm-1": 202, "symmetry": "A1 (∥ c)", "relative_intensity": 7, "raman_active": true, "kinetic_energy": "Zn 56%, Ga 37%"}, {"frequency_cm-1": 241, "symmetry": "E (⊥ c)", "relative_intensity": 100, "raman_active": true, "kinetic_energy": "S 74%, Zn 26%", "motion": "stretches Zn–S"}, {"frequency_cm-1": 246, "symmetry": "A1 (∥ c)", "relative_intensity": 26, "raman_active": true, "kinetic_energy": "As 67%, Zn 17%, Ga 16%"}, {"frequency_cm-1": 282, "symmetry": "E (⊥ c)", "relative_intensity": 72, "raman_active": true, "kinetic_energy": "Ga 51%, As 49%"}, {"frequency_cm-1": 308, "symmetry": "A1 (∥ c)", "relative_intensity": 80, "raman_active": true, "kinetic_energy": "S 79%, Ga 19%", "motion": "stretches Ga–S"}]}, "structure": {"cell": {"a": 3.922, "c": 19.163}, "sites": [["Zn", "3a", 0, 0, 0], ["Ga", "3a", 0, 0, 0.4974], ["As", "3a", 0, 0, 0.8732], ["S", "3a", 0, 0, 0.3748]], "relaxed_in": "r²SCAN", "starting_structure": "a calculated one, made by putting other elements into a structure from the Materials Project or the Crystallography Open Database and relaxing it with the learned potential PET-OMat"}, "ground_state": {"method": "r²SCAN", "program": "dft", "energy_above_hull_meV_per_atom": 40, "magnetic_order": "none"}, "notes_on_the_results": {"notes": ["The Born charges, as means over directions and each element's atoms, are 2.02 for Zn, 2.25 for Ga, −1.88 for As and −2.38 for S."]}, "run_times": {"this_property": ["r²SCAN DFPT Γ-point phonons, permittivity and Born charges with their ground state (4 atoms, 256 k-points, 864-point k-mesh for the density and further k-points of its own for the field's response): 91 s on 4 vCPUs (AMD EPYC)."]}}